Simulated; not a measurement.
{"formula": "Mn2PtAu6", "space_group": "C2/m", "property": "relaxed structure and formation energy", "method": {"name": "r²SCAN", "program": "dft", "known_error": "On magnetic metals in our tests, it missed measured formation enthalpies by 0.08 eV per atom and volumes by 2% on average. Its competing phases and elements may have used any of our builds. Put on one zero, their energies agreed within 0.13 meV per atom in nine of ten, but about one magnetic run in fifty ended in another state."}, "notes": ["A learned potential took the relaxation's first steps, and DFT finished it. No distortion of lower symmetry was looked for, except any that an order of spins or orbitals brings, so the crystal may be unstable against one.", "The values with spin–orbit coupling rest on a further run, with no atom moved and the spins started along c. All the others leave it out.", "The hull is built from a list of measured and predicted phases of these elements, in the same method. Most of those were relaxed by a learned potential and then loosely by DFT, which in a few left the potential's cell as it was.", "In our tests the cohesive energies of 22 transition metals missed by 0.4 eV per atom on average, and a compound carries its elements' errors in proportion.", "The states at the Fermi level are averaged over about 0.1 eV.", "A label such as Au1 counts that element's sites, in the structure's order.", "The formation energy is relative to antiferromagnetic δ-Mn (lower in r²SCAN than its usual form), fcc Pt and fcc Au.", "Our list of phases has no other structure of this formula, so none was compared.", "r²SCAN can give a metal moments that are too large, or that the real one lacks, and can choose the wrong order."], "values": {"formation_energy_eV_per_atom": -0.241, "energy_above_hull_meV_per_atom": 38, "cohesive_energy_eV_per_atom": 3.87, "band_gap_eV": 0.0, "states_at_fermi_level_per_eV_per_atom": 0.29, "unenhanced_sommerfeld_coefficient_mJ_per_K2_per_mol_of_atoms": 0.69, "density_g_per_cm3": 16.39, "volume_Å3_per_atom": 16.73, "magnetic_order": "antiferromagnetic", "kind_of_order_is_decided_in_this_method": true, "net_moment_μB_per_formula_unit": 0.0, "formation_energy_with_spin_orbit_eV_per_atom": -0.246, "band_gap_with_spin_orbit_eV": 0.0, "states_at_fermi_level_with_spin_orbit_per_eV_per_atom": 0.3, "dimensions_of_bonding": 3, "is_polar": false, "nearest_neighbours_Å": {"Au–Au": 2.78, "Mn–Pt": 2.78, "Mn–Au": 2.79}, "neighbours": {"Mn": "2 Pt at 2.78 Å, 9 Au at 2.79 to 3.01 Å and 1 Mn at 3.08 Å [cuboctahedron]", "Pt": "4 Mn at 2.78 Å and 8 Au (4 at 2.83, 2 at 2.89 and 2 at 2.91 Å) [cuboctahedron]", "Au1": "7 Au at 2.78 to 3.03 Å, 4 Mn (2 at 2.81 and 2 at 2.88 Å) and 1 Pt at 2.89 Å [cuboctahedron]", "Au2": "3 Mn (2 at 2.79 and 1 at 3.01 Å), 8 Au at 2.81 to 3.00 Å and 1 Pt at 2.91 Å [cuboctahedron]", "Au3": "2 Mn at 2.82 and 2.89 Å, 2 Pt at 2.83 Å and 8 Au at 2.85 to 3.03 Å [cuboctahedron]"}, "shortest_distances_of_other_pairs_Å": {"Pt–Pt": 3.9}, "lowest_mixture_of_other_formulas": [{"formula": "MnAu4", "space_group": "I4/m", "share_of_atoms": 0.556, "formation_energy_eV_per_atom": -0.199, "structure_is_from": "the Materials Project"}, {"formula": "MnPt", "space_group": "P4/mmm", "share_of_atoms": 0.222, "formation_energy_eV_per_atom": -0.76, "structure_is_from": "the Materials Project"}, {"formula": "Au", "share_of_atoms": 0.222}], "energy_above_that_mixture_meV_per_atom": 38}, "structure": {"cell": {"a": 12.454, "b": 3.899, "c": 6.527, "beta": 108.11}, "sites": [["Mn", "4i", 0.445, 0, 0.6808], ["Pt", "2a", 0, 0, 0], ["Au", "4i", 0.1039, 0, 0.6612], ["Au", "4i", 0.2179, 0, 0.3373], ["Au", "4i", 0.3349, 0, -0.0014]], "relaxed_in": "r²SCAN", "before_relaxation": {"source": "a calculated one from the Alexandria database", "space_group": "C2/m", "cell": {"a": 12.594, "b": 3.918, "c": 6.591, "beta": 109.02}, "sites": [["Mn", "4i", 0.4442, 0, 0.681], ["Pt", "2a", 0, 0, 0], ["Au", "4i", 0.1036, 0, 0.6599], ["Au", "4i", 0.2192, 0, 0.3361], ["Au", "4i", 0.3366, 0, 0.0007]]}}, "notes_on_the_results": {"notes": ["Its electrons could fill whole bands, but these overlap the next by at least 1.91 eV."]}, "run_times": {"relaxation_and_ground_state": ["The learned potential PET-OMat, first guess at the structure, which DFT may not use (9 atoms): 7 s on 4 vCPUs (AMD EPYC).", "r²SCAN single point (9 atoms, 72 k-points, spin-polarised): 15 s on 4 vCPUs (AMD EPYC).", "r²SCAN single point, 17 runs (spin-polarised): from 10 s (9 atoms, 300 k-points, light settings) to 82 s (36 atoms, 90 k-points, light settings) on 16 vCPUs (AMD EPYC), summing to 7.7 min.", "r²SCAN relaxation, 4 runs (spin-polarised): from 22 s (9 atoms, 270 k-points, 5 steps) to 74 s (18 atoms, 308 k-points, 4 steps) on 16 vCPUs (AMD EPYC), summing to 2.9 min.", "r²SCAN single point with band energies (18 atoms, 308 k-points, bands at 232 k-points, spin-polarised): 89 s on 16 vCPUs (AMD EPYC).", "r²SCAN single point with density of states (18 atoms, 72 k-points, 576-point k-mesh for the density of states, spin-polarised): 52 s on 16 vCPUs (AMD EPYC).", "r²SCAN+SOC single point with density of states (18 atoms, 72 k-points, 576-point k-mesh for the density of states): 2.7 min on 16 vCPUs (AMD EPYC).", "Together these used 4.2 vCPU-hours."]}}